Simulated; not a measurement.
{"formula": "Mg4Te3Se", "space_group": "R3m", "property": "Seebeck coefficient against doping and temperature", "of": {"carriers": "electrons"}, "method": {"name": "Boltzmann equation at a constant relaxation time, on HSE06's bands with spin–orbit coupling, as our own script fitted them to its levels and r²SCAN's", "program": "The DFT code and BoltzTraP2 26.3.1", "known_error": "In our only tests with gaps over 1 eV in r²SCAN, on three oxides and TiCoSb, whose gaps reach 2.2 eV, it fell short of all 14 measured coefficients, typically by a third. Our checks add no k-points between the lines that a note describes, so a value can occasionally be off by several times what they show, above all where many bands cross near an edge, as in a supercell."}, "notes": ["Each mass is that of one parabolic band with as many electrons and the same conductivity or Seebeck coefficient.", "The values without an axis are for grains of all orientations side by side.", "While one sign of carrier conducts, the coefficient depends on how the relaxation time changes with energy, and not on its length. The second set of values has scattering in proportion to the density of states, which in doped crystals missed measurements by more, nearly always falling short, and sometimes had the wrong sign.", "Doping only moves the Fermi level in the static crystal's bands, which is crude at 10²¹ per cm³. Phonon drag and polarons are left out, and whether the crystal can be so doped or so heated isn't calculated.", "The remaining notes are on the crystal's structure and ground state.", "The gap in r²SCAN+rVV10 is typically 20 to 30% too narrow, by our tests.", "With spin–orbit coupling a gap in r²SCAN+rVV10 is usually too narrow, so it needn't be nearer the real one than the gap without."], "caution": "Some of these results are doubtful; see the notes after them.", "values": {"net_doping_per_cm3": [1e+18, 1e+19, 1e+20, 1e+21], "seebeck_coefficient_microvolt_per_K": {"300 K": [-300, -126, -33, null], "600 K": [-391, -202, -67, null], "900 K": [-448, -255, -103, null]}, "seebeck_coefficient_with_scattering_by_density_of_states_microvolt_per_K": {"300 K": [-253, -87, -7, null], "600 K": [-337, -151, -22, null], "900 K": [-387, -195, -41, null]}, "seebeck_coefficient_by_axis_microvolt_per_K": {"a": {"300 K": [-301, -127, -38, null], "600 K": [-394, -206, -75, null], "900 K": [-455, -263, -113, null]}, "c": {"300 K": [-297, -123, -20, null], "600 K": [-383, -193, -40, null], "900 K": [-430, -236, -70, null]}}, "conductivity_over_relaxation_time_1e18_per_ohm_m_s": {"300 K": [0.12, 1.2, 9.2, null], "600 K": [0.11, 1.1, 8.9, null], "900 K": [0.1, 1.0, 8.4, null]}, "conductivity_over_relaxation_time_by_axis_1e18_per_ohm_m_s": {"a": {"300 K": [0.12, 1.2, 10, null], "600 K": [0.12, 1.2, 10, null], "900 K": [0.11, 1.1, 9.6, null]}, "c": {"300 K": [0.12, 1.1, 7.3, null], "600 K": [0.11, 1.0, 6.6, null], "900 K": [0.093, 0.89, 5.9, null]}}, "fermi_level_above_the_conduction_band_bottom_eV": {"300 K": [-0.02, 0.07, 0.3, null], "600 K": [-0.1, 0.03, 0.29, null], "900 K": [-0.21, -0.02, 0.27, null]}, "conductivity_mass_in_electron_masses": {"300 K": [0.23, 0.24, 0.31, null], "600 K": [0.25, 0.25, 0.32, null], "900 K": [0.27, 0.27, 0.34, null]}, "seebeck_mass_in_electron_masses": {"300 K": [0.22, 0.22, 0.24, null], "600 K": [0.22, 0.23, 0.24, null], "900 K": [0.23, 0.24, 0.27, null]}, "highest_power_factor_over_relaxation_time_1e10_W_per_m_K2_s": {"300 K": 1.9, "600 K": 5.0, "900 K": 12}, "doping_at_that_power_factor_per_cm3": {"300 K": 9e+18, "600 K": 3e+19, "900 K": 3e+20}, "seebeck_coefficient_at_that_power_factor_microvolt_per_K": {"300 K": -133, "600 K": -137, "900 K": -81}, "with_a_coefficient_of_at_least_100_microvolt_per_K": {"highest_power_factor_over_relaxation_time_1e10_W_per_m_K2_s": {"900 K": 9.0}, "doping_at_that_power_factor_per_cm3": {"900 K": 6e+19}, "seebeck_coefficient_at_that_power_factor_microvolt_per_K": {"900 K": -132}}, "gap_of_these_bands_eV": 2.55}, "structure": {"cell": {"a": 4.46, "c": 43.801}, "sites": [["Mg", "3a", 0, 0, 0], ["Mg", "3a", 0, 0, 0.247], ["Mg", "3a", 0, 0, 0.4941], ["Mg", "3a", 0, 0, 0.741], ["Te", "3a", 0, 0, 0.1835], ["Te", "3a", 0, 0, 0.4305], ["Te", "3a", 0, 0, 0.9364], ["Se", "3a", 0, 0, 0.6824]], "relaxed_in": "r²SCAN+rVV10", "starting_structure": "a calculated one from the Alexandria database"}, "ground_state": {"method": "r²SCAN+rVV10", "program": "dft", "energy_above_hull_meV_per_atom": 26, "magnetic_order": "none"}, "notes_on_the_results": {"notes": ["The bands are r²SCAN's, corrected by a fit to HSE06's own levels at 38 k-points. Near the edges the fit misses a point that is left out of it by about 1 meV, on average.", "The bands have a gap of 2.55 eV, against a gap of 2.36 eV in r²SCAN with spin–orbit coupling.", "The sums count the calculated bands' states within 1.2 eV of the band edges, with BoltzTraP2's limit on the Fermi function's argument (fd._FD_XMAX) set to 60. For the second set, our script finds the mean squared velocity at each energy in bins of 0.005 meV, on up to eight randomly shifted k-meshes.", "BoltzTraP2 interpolated the bands from 405 k-points that symmetry leaves distinct, and misses further points near the edges by about 1 meV. The crystal's lattice planes lie up to 14.6 Å apart, so each k-point near a band edge was put on a line of 16 across the zone, at right angles to those planes. As a check, the sums were repeated with lines of half as many, and with a Fourier series that is smoother from one line to the next, each time with other random shifts. That changes the given tables of Seebeck coefficients and conductivities by 1% or less, with a coefficient's size taken as at least 86 μV/K and at most 500.", "A null Seebeck coefficient at one doping is where the Fermi level would lie over 0.5 eV beyond the gap, which wasn't calculated.", "The highest power factor is sought among the dopings of 10¹⁷ to 10²¹ per cm³ that give the coefficient the carriers' own sign, and leave the Fermi level within 0.5 eV of the gap. At 900 K it is still rising at one of those limits. At 900 K its coefficient is under 100 μV/K in size, so the carriers' own conduction of heat would leave a poor thermoelectric.", "The remaining notes are on the crystal's structure and ground state.", "Another structure of this formula, one from the Materials Project in space group P-4m2, lies 7 meV per atom below the crystal."]}, "run_times": {"this_property": ["r²SCAN single point, 2 runs (8 atoms): 7 s (49 k-points) and 14 s (169 k-points) on 4 vCPUs (AMD EPYC).", "r²SCAN single point with band energies, 2 runs (8 atoms, 49 k-points): 9 s (bands at 8 k-points) and 15 s (bands at 41 k-points) on 4 vCPUs (AMD EPYC).", "r²SCAN+SOC single point with band energies, 3 runs (8 atoms, 49 k-points): from 12 s (bands at 21 k-points) to 18 s (bands at 40 k-points) on 16 vCPUs (AMD EPYC), summing to 42 s.", "r²SCAN+SOC single point with band energies (8 atoms, 49 k-points, bands at 4 k-points): 22 s on 4 vCPUs (AMD EPYC).", "Gaussian-process model of a hybrid's correction to the bands, 3 runs: 1 to 2 s each on 4 vCPUs (AMD EPYC), summing to 5 s.", "HSE06+SOC single point with band energies, 2 runs (8 atoms, 16 k-points, light settings): 3.2 min (bands at 15 k-points) and 5.2 min (bands at 19 k-points) on 16 vCPUs (AMD EPYC).", "r²SCAN+SOC single point with band energies, 3 runs (8 atoms, 49 k-points, bands at 117 k-points): 78 s to 2.1 min each on 16 vCPUs (Intel Xeon), summing to 5.2 min.", "BoltzTraP2, band interpolation and Boltzmann transport, 3 runs (8 atoms, 18 bands): from 14 s (209 irreducible k-points) to 26 s (405 irreducible k-points) on 4 vCPUs (AMD EPYC), summing to 65 s.", "Together these used 4.0 vCPU-hours."]}}